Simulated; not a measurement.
{"series": "The ions of HfI₃₋ₙ(NMe2)ₙ, in the gas", "what_changes": "the number of I ligands that NMe2 replaces, n", "about": "These values are gathered from the members' own records, and the series may have further members that aren't given here. A pair of members is compared in the methods that have both. The methods disagree on it if two put it in opposite orders, each by more than any stated margin, and it's otherwise too close to tell if one is within that margin. Signs are counted likewise. A percentage is null where the mean size is within the margin. Agreement between methods doesn't show that they're right.", "quantities": [{"quantity": "the vertical ionisation energy, in eV", "methods_and_checks": ["Single points in PySCF, in a triple-zeta basis with diffuse functions (quadruple zeta for CCSD(T)), on ωB97X-D3(BJ) structures, with a shared spin–orbit shift and, unless the value is vertical, zero-point energy. A member may never have been made. The check that follows covers only the members that are marked as within it. On 24 measured vertical ionisation energies of transition metals' compounds (d⁰ and d¹⁰ halides and oxides, metallocenes and two carbonyls), ωB97M-V is off by a mean of 0.22 eV (2.3%), which passes the limit of 5% that was set beforehand, as do its trends."], "members": [{"member": "HfI3", "ωB97M-V": 7.49, "PBE0-D3(BJ)": 7.38, "r²SCAN-D4": 7.42, "B2GP-PLYP-D3(BJ)": 7.26, "CCSD(T)": 7.31}, {"member": "HfI(NMe2)2", "ωB97M-V": 6.1, "PBE0-D3(BJ)": 6.08, "r²SCAN-D4": 6.14, "B2GP-PLYP-D3(BJ)": 5.99}, {"member": "Hf(NMe2)3", "ωB97M-V": 5.41, "PBE0-D3(BJ)": 5.42, "r²SCAN-D4": 5.45, "B2GP-PLYP-D3(BJ)": 5.33}], "agreement": {"margin": 0.05, "all methods": {"on_each_member's_sign": {"agree": 3, "disagree": 0}, "on_each_pair's_order": {"agree": 3, "disagree": 0}}, "PBE0-D3(BJ) against ωB97M-V": {"on_each_member's_sign": {"agree": 3, "disagree": 0}, "on_each_pair's_order": {"agree": 3, "disagree": 0}, "mean_difference": -0.04, "mean_absolute_difference_as_percent_of_the_mean_size": 0.7, "mean_absolute_difference_in_changes_between_members_as_percent_of_their_mean_size": 5.8}, "r²SCAN-D4 against ωB97M-V": {"on_each_member's_sign": {"agree": 3, "disagree": 0}, "on_each_pair's_order": {"agree": 3, "disagree": 0}, "mean_difference": 0.00333, "mean_absolute_difference_as_percent_of_the_mean_size": 0.8, "mean_absolute_difference_in_changes_between_members_as_percent_of_their_mean_size": 5.3}, "B2GP-PLYP-D3(BJ) against ωB97M-V": {"on_each_member's_sign": {"agree": 3, "disagree": 0}, "on_each_pair's_order": {"agree": 3, "disagree": 0}, "mean_difference": -0.14, "mean_absolute_difference_as_percent_of_the_mean_size": 2.2, "mean_absolute_difference_in_changes_between_members_as_percent_of_their_mean_size": 7.2}}}, {"quantity": "the adiabatic ionisation energy, in eV", "methods_and_checks": ["Single points in PySCF, in a triple-zeta basis with diffuse functions (quadruple zeta for CCSD(T)), on ωB97X-D3(BJ) structures, with a shared spin–orbit shift and, unless the value is vertical, zero-point energy. A member may never have been made. Each ion has the lowest form that any start reached. Other isomers weren't searched for, and may lie lower. The check that follows covers only the members that are marked as within it. On 23 measured adiabatic ionisation energies of transition metals' compounds (small oxides, carbonyls, Cp compounds and three monofluorides), ωB97M-V is off by a mean of 0.22 eV (2.9%), which passes the limit of 5% that was set beforehand, as do its trends."], "members": [{"member": "HfI3", "ωB97M-V": 7.39, "PBE0-D3(BJ)": 7.25, "r²SCAN-D4": 7.3, "B2GP-PLYP-D3(BJ)": 7.16, "CCSD(T)": 7.27}, {"member": "HfI(NMe2)2", "ωB97M-V": 5.94, "PBE0-D3(BJ)": 5.92, "r²SCAN-D4": 5.94, "B2GP-PLYP-D3(BJ)": 5.83}, {"member": "Hf(NMe2)3", "ωB97M-V": 5.23, "PBE0-D3(BJ)": 5.24, "r²SCAN-D4": 5.25, "B2GP-PLYP-D3(BJ)": 5.17}], "agreement": {"margin": 0.05, "all methods": {"on_each_member's_sign": {"agree": 3, "disagree": 0}, "on_each_pair's_order": {"agree": 3, "disagree": 0}}, "PBE0-D3(BJ) against ωB97M-V": {"on_each_member's_sign": {"agree": 3, "disagree": 0}, "on_each_pair's_order": {"agree": 3, "disagree": 0}, "mean_difference": -0.05, "mean_absolute_difference_as_percent_of_the_mean_size": 0.9, "mean_absolute_difference_in_changes_between_members_as_percent_of_their_mean_size": 6.9}, "r²SCAN-D4 against ωB97M-V": {"on_each_member's_sign": {"agree": 3, "disagree": 0}, "on_each_pair's_order": {"agree": 3, "disagree": 0}, "mean_difference": -0.0233, "mean_absolute_difference_as_percent_of_the_mean_size": 0.6, "mean_absolute_difference_in_changes_between_members_as_percent_of_their_mean_size": 5.1}, "B2GP-PLYP-D3(BJ) against ωB97M-V": {"on_each_member's_sign": {"agree": 3, "disagree": 0}, "on_each_pair's_order": {"agree": 3, "disagree": 0}, "mean_difference": -0.133, "mean_absolute_difference_as_percent_of_the_mean_size": 2.2, "mean_absolute_difference_in_changes_between_members_as_percent_of_their_mean_size": 7.9}}}, {"quantity": "the adiabatic electron affinity, in eV", "methods_and_checks": ["Single points in PySCF, in a triple-zeta basis with diffuse functions (quadruple zeta for CCSD(T)), on ωB97X-D3(BJ) structures, with a shared spin–orbit shift and, unless the value is vertical, zero-point energy. A member may never have been made. Each ion has the lowest form that any start reached. Other isomers weren't searched for, and may lie lower. The check that follows covers only the members that are marked as within it. On 36 measured adiabatic electron affinities of transition metals' compounds (mostly oxides and carbonyls, with only two halides), ωB97M-V is off by a mean of 0.20 eV (9.8%), which passes the limit of 12% that was set beforehand, as do its trends."], "members": [{"member": "HfI3", "note": "The triplet of HfI3⁻ lies too close to its singlet to be sure of its spin. In ωB97M-V, HfI3⁻ is a mixture of spins (⟨S²⟩ is 0.46, against 0.00 for a pure singlet), and no energy is corrected for that.", "ωB97M-V": 1.52, "PBE0-D3(BJ)": 1.39, "r²SCAN-D4": 1.4, "B2GP-PLYP-D3(BJ)": 1.32, "CCSD(T)": 1.45}, {"member": "HfI(NMe2)2", "ωB97M-V": 0.53, "PBE0-D3(BJ)": 0.42, "r²SCAN-D4": 0.37, "B2GP-PLYP-D3(BJ)": 0.54}, {"member": "Hf(NMe2)3", "note": "Hf(NMe2)3⁻ holds its electron so weakly that more diffuse functions might bind it markedly more.", "ωB97M-V": 0.11, "PBE0-D3(BJ)": 0.1, "r²SCAN-D4": 0.08, "B2GP-PLYP-D3(BJ)": 0.21}], "agreement": {"margin": 0.05, "all methods": {"on_each_member's_sign": {"agree": 3, "disagree": 0}, "on_each_pair's_order": {"agree": 3, "disagree": 0}}, "PBE0-D3(BJ) against ωB97M-V": {"on_each_member's_sign": {"agree": 3, "disagree": 0}, "on_each_pair's_order": {"agree": 3, "disagree": 0}, "mean_difference": -0.0833, "mean_absolute_difference_as_percent_of_the_mean_size": 11.6, "mean_absolute_difference_in_changes_between_members_as_percent_of_their_mean_size": 8.5}, "r²SCAN-D4 against ωB97M-V": {"on_each_member's_sign": {"agree": 3, "disagree": 0}, "on_each_pair's_order": {"agree": 3, "disagree": 0}, "mean_difference": -0.103, "mean_absolute_difference_as_percent_of_the_mean_size": 14.4, "mean_absolute_difference_in_changes_between_members_as_percent_of_their_mean_size": 9.2}, "B2GP-PLYP-D3(BJ) against ωB97M-V": {"on_each_member's_sign": {"agree": 3, "disagree": 0}, "on_each_pair's_order": {"agree": 3, "disagree": 0}, "mean_difference": -0.03, "mean_absolute_difference_as_percent_of_the_mean_size": 14.4, "mean_absolute_difference_in_changes_between_members_as_percent_of_their_mean_size": 21.3}}}, {"quantity": "the peak of the total cross section for ionisation by electrons, in Å²", "methods_and_checks": ["The binary-encounter-Bethe (BEB) model, on PySCF's Hartree–Fock orbitals with its threshold moved to DFT's ionisation energy, or on G₀W₀'s levels from ωB97X-D3(BJ). Both have core potentials beyond Ne. On 1 measured peak cross section of a transition metal's compound, BEB on Hartree–Fock's levels is off by 0.30 Å² (2.0%), but that is too few to judge."], "members": [{"member": "HfI3", "BEB on Hartree–Fock's levels": 19.5, "BEB on G₀W₀'s levels": 21.3}, {"member": "HfI(NMe2)2", "BEB on Hartree–Fock's levels": 25.1, "BEB on G₀W₀'s levels": 28.3}, {"member": "Hf(NMe2)3", "BEB on Hartree–Fock's levels": 28.1, "BEB on G₀W₀'s levels": 32.3}], "agreement": {"BEB on G₀W₀'s levels against BEB on Hartree–Fock's levels": {"on_each_member's_sign": {"agree": 3, "disagree": 0}, "on_each_pair's_order": {"agree": 3, "disagree": 0}, "mean_difference": 3.07, "mean_absolute_difference_as_percent_of_the_mean_size": 12.7, "mean_absolute_difference_in_changes_between_members_as_percent_of_their_mean_size": 27.9}}}, {"quantity": "the mean static electronic polarisability, in Å³", "methods_and_checks": ["ωB97M-V without its VV10 term, in PySCF, with all electrons in x2c-TZVPPall and diffuse functions. The polarisability is the electronic part alone, from the dipole in small static fields. The check that follows covers only the members that are marked as within it. On 16 measured polarisabilities (of hydrides, halides, three metallocenes and OsO4), ωB97M-V is off by a mean of 0.31 Å³ (3.6%), which passes the limit of 6% that was set beforehand, as do its trends."], "members": [{"member": "HfI3", "ωB97M-V": 21.9}, {"member": "HfI(NMe2)2", "ωB97M-V": 23.2}, {"member": "Hf(NMe2)3", "ωB97M-V": 24.3}]}]}